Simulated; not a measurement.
{"formula": "Cs2AgBr7", "space_group": "I4/mmm", "property": "orbital make-up of the electronic states", "method": {"name": "r²SCAN+rVV10, with Löwdin's projections of the states", "program": "our DFT code", "known_error": "In our tests on 61 crystals, our DFT code and VASP agreed within 0.05 eV on a centre and 1 point on a share nine times in ten, but another choice of orbitals often changes a share by 10 to 60% of itself, and typically moves a centre by 0.1 eV, or by 0.3 for an early metal's d and 0.7 for a metal's p."}, "notes": ["Our DFT code projects the states on free atoms' orbitals, made orthogonal by Löwdin's method, and our own script averages over energy, so counts and shares are approximate.", "A shell's centre is the mean energy of the middle 80% of its filled states, over all its element's atoms, and its marks are the means around their 10% and 90% points. Its count includes its share of the bonds, so a formally empty shell has one too.", "Energies are from the valence-band top, and states are counted down to −12 eV, or −17 for Cs 5p and Br 4p. A shell may have gaps between its marks, so its centre is a mean and needn't be a level. Weight in a distant band can pull a mark far out, and the centre too.", "The shares of the highest filled and the lowest empty state are means over any states that are degenerate with them. Those within 0.3 eV can differ, since a flatter band nearby can outweigh that state.", "The rest of the states lies in shells that aren't named, such as most elements' outer s, or in no orbital, as between the atoms. Most metals' empty p shells aren't projected on, so their neighbours' counts and shares take in part of that weight.", "The empty d shell of Cs isn't projected on, so the other atoms' shares take in part of that weight.", "These states are calculated without spin–orbit coupling, which would split Br 4p and Cs 5p.", "The remaining notes are on the crystal's structure and ground state.", "r²SCAN+rVV10 puts Cu's and Ag's filled d levels too high, so such a compound's gap is typically 1 to 2 eV too narrow, and can close."], "values": {"filled_shells": {"Cs 5p": {"electrons_per_atom": 6.0, "centre_eV": -7.67, "lower_mark_eV": -7.7, "upper_mark_eV": -7.6}, "Ag 4d": {"electrons_per_atom": 9.6, "centre_eV": -4.04, "lower_mark_eV": -4.9, "upper_mark_eV": -2.0}, "Br 4p": {"electrons_per_atom": 5.3, "centre_eV": -2.51, "lower_mark_eV": -5.4, "upper_mark_eV": -1.3}}, "shares_within_0.3_eV_of_the_valence_band_top_percent": {"Br 4p": 76, "Ag 4d": 19, "the rest": 5}, "shares_within_0.3_eV_of_the_conduction_band_bottom_percent": {"Br 4p": 92, "Ag 4d": 3, "the rest": 5}, "shares_of_the_highest_filled_state_percent": {"Br 4p": 73, "Ag 4d": 23, "the rest": 4}, "shares_of_the_lowest_empty_state_percent": {"Br 4p": 95, "the rest": 5}}, "structure": {"cell": {"a": 7.649, "c": 11.749}, "sites": [["Cs", "4d", 0, 0.5, 0.25], ["Ag", "2a", 0, 0, 0], ["Br", "2b", 0, 0, 0.5], ["Br", "4e", 0, 0, 0.2143], ["Br", "8h", 0.2556, 0.2556, 0]], "relaxed_in": "r²SCAN+rVV10", "starting_structure": "a calculated one from the Alexandria database"}, "ground_state": {"method": "r²SCAN+rVV10", "program": "our DFT code", "energy_above_hull_meV_per_atom": 60, "magnetic_order": "none"}, "notes_on_the_results": {"notes": ["The highest energy at which Cs 5p holds most of the states is −7.57 eV, and the next band begins 1.30 eV above that."]}, "run_times": {"this_property": ["Our DFT code, r²SCAN+rVV10 single point with density of states (10 atoms, 5×5×5 k-mesh, 10×10×10 k-mesh for the density of states): 30 s on 16 vCPUs (Intel Xeon)."]}}